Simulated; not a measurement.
{"formula": "BaZn2O3", "space_group": "Immm", "property": "Seebeck coefficient against doping and temperature", "of": {"carriers": "holes"}, "method": {"name": "Boltzmann equation at a constant relaxation time, on HSE06's bands with spin–orbit coupling, as our own script fitted them to its levels and r²SCAN's", "program": "The DFT code and BoltzTraP2 26.3.1"}, "notes": ["BoltzTraP2 interpolated the bands from 470 k-points that symmetry leaves distinct, and misses further points near the edges by about 1 meV.", "Each mass is that of one parabolic band with as many holes and the same conductivity or Seebeck coefficient.", "The values without an axis are for grains of all orientations side by side.", "While one sign of carrier conducts, the coefficient depends on how the relaxation time changes with energy, and not on its length. The second set of values has scattering in proportion to the density of states, which in doped crystals missed measurements by more, nearly always falling short, and sometimes had the wrong sign.", "Doping only moves the Fermi level in the static crystal's bands, which is crude at 10²¹ per cm³. Phonon drag and polarons are left out, and whether the crystal can be so doped or so heated isn't calculated.", "The remaining notes are on the crystal's structure and ground state.", "The gap of an oxide of Zn, Cd, In or tetravalent Sn in r²SCAN is often half the real one."], "caution": "Some of these results are doubtful; see the notes after them.", "values": {"net_doping_per_cm3": [1e+18, 1e+19, 1e+20, 1e+21], "seebeck_coefficient_microvolt_per_K": {"300 K": [616, 418, 226, 64], "600 K": [694, 496, 299, 116], "900 K": [742, 543, 346, 159]}, "seebeck_coefficient_with_scattering_by_density_of_states_microvolt_per_K": {"300 K": [565, 368, 184, 51], "600 K": [658, 460, 265, 89], "900 K": [702, 504, 306, 117]}, "seebeck_coefficient_by_axis_microvolt_per_K": {"a": {"300 K": [613, 416, 224, 64], "600 K": [694, 495, 299, 117], "900 K": [742, 544, 347, 161]}, "b": {"300 K": [620, 422, 230, 64], "600 K": [696, 498, 300, 115], "900 K": [742, 544, 346, 159]}, "c": {"300 K": [583, 385, 192, 66], "600 K": [676, 478, 284, 123], "900 K": [736, 538, 342, 164]}}, "conductivity_over_relaxation_time_1e18_per_ohm_m_s": {"300 K": [0.029, 0.29, 2.8, 25], "600 K": [0.026, 0.26, 2.6, 23], "900 K": [0.024, 0.24, 2.3, 22]}, "conductivity_over_relaxation_time_by_axis_1e18_per_ohm_m_s": {"a": {"300 K": [0.016, 0.16, 1.6, 14], "600 K": [0.014, 0.14, 1.4, 13], "900 K": [0.013, 0.13, 1.3, 12]}, "b": {"300 K": [0.065, 0.65, 6.4, 57], "600 K": [0.059, 0.59, 5.9, 54], "900 K": [0.054, 0.54, 5.4, 50]}, "c": {"300 K": [0.0058, 0.058, 0.53, 3.2], "600 K": [0.0042, 0.041, 0.4, 3.3], "900 K": [0.0036, 0.036, 0.35, 3.2]}}, "fermi_level_below_the_valence_band_top_eV": {"300 K": [-0.12, -0.06, 0.01, 0.13], "600 K": [-0.3, -0.18, -0.05, 0.12], "900 K": [-0.49, -0.32, -0.13, 0.09]}, "conductivity_mass_in_electron_masses": {"300 K": [0.98, 0.98, 0.99, 1.1], "600 K": [1.1, 1.1, 1.1, 1.2], "900 K": [1.2, 1.2, 1.2, 1.3]}, "seebeck_mass_in_electron_masses": {"300 K": [2.6, 2.6, 2.6, 2.2], "600 K": [2.4, 2.4, 2.4, 2.1], "900 K": [2.3, 2.3, 2.3, 2.2]}, "highest_power_factor_over_relaxation_time_1e10_W_per_m_K2_s": {"300 K": 17, "600 K": 34, "900 K": 55}, "doping_at_that_power_factor_per_cm3": {"300 K": 3e+20, "600 K": 5e+20, "900 K": 1e+21}, "seebeck_coefficient_at_that_power_factor_microvolt_per_K": {"300 K": 152, "600 K": 164, "900 K": 159}, "gap_of_these_bands_eV": 3.15}, "structure": {"cell": {"a": 3.531, "b": 4.31, "c": 10.47}, "sites": [["Ba", "2a", 0, 0, 0], ["Zn", "4i", 0, 0, 0.3111], ["O", "2c", 0.5, 0.5, 0], ["O", "4j", 0.5, 0, 0.2146]], "relaxed_in": "r²SCAN", "starting_structure": "a calculated one from the Alexandria database"}, "ground_state": {"method": "r²SCAN", "program": "dft", "energy_above_hull_meV_per_atom": 23, "magnetic_order": "none"}, "notes_on_the_results": {"notes": ["The bands are r²SCAN's, corrected by a fit to HSE06's own levels at 69 k-points. Near the edges the fit misses a point that is left out of it by about 1 meV, on average.", "The bands have a gap of 3.15 eV, against a gap of 2.11 eV in r²SCAN with spin–orbit coupling.", "Within 0.3 eV of their top, the valence bands have maxima at the zone-boundary point k = (0.5, 0.5, 0) (2 valleys). Here k is in the reciprocal axes of the conventional cell. Valleys with a barrier of under 15 meV between them count as one.", "The highest power factor is sought among the dopings of 10¹⁷ to 10²¹ per cm³ that give the coefficient the carriers' own sign, and leave the Fermi level within 0.5 eV of the gap. At 900 K it is still rising at one of those limits."], "on_the_method": {"known_error": "In our only tests with gaps over 1 eV in r²SCAN, on three oxides and TiCoSb, whose gaps reach 2.2 eV, it fell short of all 14 measured coefficients, typically by a third."}}, "run_times": {"this_property": ["r²SCAN+SOC single point with band energies, 3 runs (6 atoms, 128 k-points): from 11 s (bands at 93 k-points) to 23 s (bands at 194 k-points) on 16 vCPUs (AMD EPYC), summing to 49 s.", "r²SCAN+SOC single point with band energies, 2 runs (6 atoms, 128 k-points): 10 s (bands at 9 k-points) and 13 s (bands at 21 k-points) on 4 vCPUs (AMD EPYC).", "Gaussian-process model of a hybrid's correction to the bands, 3 runs: 1 to 3 s each on 4 vCPUs (Intel Xeon), summing to 6 s.", "HSE06+SOC single point with band energies, 2 runs (6 atoms, 72 k-points, light settings): 49 s (bands at 20 k-points) and 51 s (bands at 28 k-points) on 16 vCPUs (AMD EPYC).", "BoltzTraP2, band interpolation and Boltzmann transport (6 atoms, 5 bands, 470 irreducible k-points): 8 s on 4 vCPUs (Intel Xeon).", "BoltzTraP2, band interpolation and search for valleys (6 atoms, 5 bands, 470 irreducible k-points): 5 s on 4 vCPUs (Intel Xeon).", "Together these used 43 vCPU-minutes."]}}